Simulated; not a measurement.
{"formula": "LuRh3B", "space_group": "Pm-3m", "property": "Bader charges", "method": {"name": "r²SCAN, with Bader's analysis of the density", "program": "our DFT code", "known_error": "In our tests on over 100 crystals, our DFT code's and VASP's mean charges of an element differed by 0.01 e in the median, and by about 0.3 e at most, in perchlorates, where our DFT code's match a calculation with all the electrons."}, "notes": ["A Bader charge is not an oxidation state: in a salt it's usually smaller, and in an alloy it also counts how the atoms share the space.", "Our own script averages the atoms' charges, and gives any maximum of the density on a bond between two like atoms of a non-metal or metalloid to those atoms.", "Electrons between the atoms, as in an electride, count as an atom's unless the density has a maximum there."], "caution": "The crystal's structure or ground state is in some doubt; see the notes after the results.", "structure": {"cell": {"a": 4.142}, "sites": [["Lu", "1a", 0, 0, 0], ["Rh", "3c", 0, 0.5, 0.5], ["B", "1b", 0.5, 0.5, 0.5]], "relaxed_in": "r²SCAN", "starting_structure": "a measured one from the Crystallography Open Database"}, "values": {"mean_charges_e": {"Lu": 1.72, "Rh": -0.56, "B": -0.04}, "mean_basin_volumes_Å3": {"Lu": 13.1, "Rh": 17.2, "B": 6.3}}, "ground_state": {"method": "r²SCAN", "program": "our DFT code", "energy_above_hull_meV_per_atom": 0, "magnetic_order": "ferromagnetic", "kind_of_order_is_decided_in_this_method": false}, "notes_on_the_results": {"notes": ["The remaining notes are on the crystal's structure and ground state.", "The magnetic order is undecided, since the lowest states are too close to rank with confidence. DFT often gives a metal weak moments that the real one lacks, so this one's may not be real."]}, "run_times": {"this_property": ["Our DFT code, r²SCAN single point with Bader charges (5 atoms, 1,372 k-points, spin-polarised): 43 s on 4 vCPUs (Intel Xeon)."]}}